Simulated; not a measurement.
{"material": "amorphous Ga₀.₆Ta₀.₄O₁.₉ on Si", "family": "amorphous insulators on silicon, germanium and other cubic channels", "design": {"channel": "Si", "host": "Ga", "guest": "Ta", "share": 0.4, "nitrogen": 0}, "what": "one periodic stack of amorphous Ga₀.₆Ta₀.₄O₁.₉ and Si(001), with two interfaces", "formula": "Ga24Ta16O92Si88", "method": "A stack is periodic, with two abrupt interfaces on Si(001), and has no native oxide, interlayer, hydrogen or fixed charge. The insulator has just enough extra anions to take the electrons of the faces' cut bonds. The insulator was melted and quenched between the faces by the learned potential PET-MAD, with every mass set to 25 u, under restraints that keep the channel whole, its back bonds free of anions, the anions apart and the film unpolarised. Then r²SCAN relaxed it for up to about eight steps at one k-point, with the channel's inner planes held, and lined up the two sides by the potentials at their atoms. The insulator's edges are medians over 6 cells of the glass alone, which PET-MAD quenched and r²SCAN relaxed. They are from PBE0 with 1/ε∞ of exact exchange, in one snapshot of PET-MAD's zero-point and 300 K vibrations. The channel's edges are HSE06's at r²SCAN's lattice, with the valence edge raised as spin–orbit coupling raises r²SCAN's. The code is our DFT code, but for the channel's lattice and spin–orbit shift and the glass's ε∞, which are VASP's.", "check_against_measurements": {"summary": "This method failed its check, against internal photoemission from one group on 12 channels and photoemission from seven groups on silicon. Between channels, a change in the insulator's conduction edge over the channel's valence edge was 0.68 eV off (root mean square), where 0.5 was allowed and predicting no change gives 0.70. A change of insulator was 0.69 eV off for electrons, against 0.64, and 0.87 for holes, against 0.92. Without silica, both were about twice as far off as predicting no change. Against internal photoemission, the conduction edges of insulators other than silica lay 0.5 eV too low on silicon, on average, and 0.5 eV too high on germanium. Barriers for holes were 0.7 eV too high on average, and Al₂O₃'s and HfO₂'s on silicon 0.9 to 2.3 eV too high. Nine of the alloy channels weren't compared, SiGe among them. The channel's gap, which the barrier for electrons subtracts, is unchecked, as are the density, the permittivity and the bonds.", "properties": {}}, "caveats": ["The potential feels no long-range field, and it sets where the ions near the interface end up, and so the interface's dipole. Melting eight pairs again in r²SCAN moved their mean barriers by up to 0.7 eV, and the standard errors leave that out.", "A stack has a gap if r²SCAN gives it over 0.3 eV at its one k-point. The others are averaged in, and the mean is unsound if they are the majority.", "By our own rule, a cell is partly crystallised if its cations' strongest Bragg peak is over half a perfect crystal's. Glassy ones have 0.15 to 0.4 of it, and some lie between.", "The hybrid's gaps of these glasses can miss those of real films by about 2 eV either way. Silica's is 9.9 eV against a measured 8.9 (Afanas'ev and Stesmans, 2000)."], "this_stack": {"electron_barrier_ev": 0.24, "hole_barrier_ev": 4.535, "r2scan_gap_at_one_k_point_ev": 0.158}, "mean_of_all_stacks": {"electron_barrier_ev": 0.571, "hole_barrier_ev": 4.204, "percent_with_a_gap": 50.0}, "partly_crystallised": false, "strongest_bragg_peak_of_the_cations": 0.19, "mean_atom_of_the_channel_faces": {"bonds_to_insulator_anions": 2.062, "bonds_to_insulator_cations": 0.0, "bonds_along_the_face": 0.0, "share_with_under_four_bonds": 0.0}, "largest_force_left_ev_angstrom": 0.096, "quench_ps": 14.7, "structure_from_learned_potential": {"lattice_angstrom": [[10.88, 0.0, 0.0], [0.0, 10.88, 0.0], [0.0, 0.0, 31.225]], "sites_fractional": [["Si", 0.9773, 0.9799, 0.4444], ["Si", 0.2694, 0.2696, 0.436], ["Si", 0.0116, 0.5242, 0.437], ["Si", 0.2265, 0.7213, 0.4339], ["Si", 0.5132, 0.0291, 0.438], ["Si", 0.7277, 0.2302, 0.4344], ["Si", 0.4733, 0.4783, 0.4347], ["Si", 0.7696, 0.7703, 0.4437], ["Si", 0.1198, 0.3757, 0.3946], ["Si", 0.373, 0.1273, 0.3915], ["Si", 0.1195, 0.876, 0.3957], ["Si", 0.3704, 0.6201, 0.3905], ["Si", 0.6225, 0.3759, 0.392], ["Si", 0.8768, 0.1204, 0.3952], ["Si", 0.6212, 0.8731, 0.3983], ["Si", 0.871, 0.6327, 0.3941], ["Si", 0.9988, 0.2476, 0.3504], ["Si", 0.2466, 0.9982, 0.3502], ["Si", 0.9989, 0.7523, 0.3493], ["Si", 0.2447, 0.4958, 0.3481], ["Si", 0.4997, 0.2503, 0.3478], ["Si", 0.748, 0.9963, 0.351], ["Si", 0.5005, 0.7504, 0.3506], ["Si", 0.7499, 0.5026, 0.3499], ["Si", 0.125, 0.125, 0.3049], ["Si", 0.375, 0.375, 0.3049], ["Si", 0.125, 0.625, 0.3049], ["Si", 0.375, 0.875, 0.3049], ["Si", 0.625, 0.125, 0.3049], ["Si", 0.875, 0.375, 0.3049], ["Si", 0.625, 0.625, 0.3049], ["Si", 0.875, 0.875, 0.3049], ["Si", 0.0, 0.0, 0.2613], ["Si", 0.25, 0.25, 0.2613], ["Si", 0.0, 0.5, 0.2613], ["Si", 0.25, 0.75, 0.2613], ["Si", 0.5, 0.0, 0.2613], ["Si", 0.75, 0.25, 0.2613], ["Si", 0.5, 0.5, 0.2613], ["Si", 0.75, 0.75, 0.2613], ["Si", 0.125, 0.375, 0.2178], ["Si", 0.375, 0.125, 0.2178], ["Si", 0.125, 0.875, 0.2178], ["Si", 0.375, 0.625, 0.2178], ["Si", 0.625, 0.375, 0.2178], ["Si", 0.875, 0.125, 0.2178], ["Si", 0.625, 0.875, 0.2178], ["Si", 0.875, 0.625, 0.2178], ["Si", 0.0, 0.25, 0.1742], ["Si", 0.25, 0.0, 0.1742], ["Si", 0.0, 0.75, 0.1742], ["Si", 0.25, 0.5, 0.1742], ["Si", 0.5, 0.25, 0.1742], ["Si", 0.75, 0.0, 0.1742], ["Si", 0.5, 0.75, 0.1742], ["Si", 0.75, 0.5, 0.1742], ["Si", 0.125, 0.125, 0.1307], ["Si", 0.375, 0.375, 0.1307], ["Si", 0.125, 0.625, 0.1307], ["Si", 0.375, 0.875, 0.1307], ["Si", 0.625, 0.125, 0.1307], ["Si", 0.875, 0.375, 0.1307], ["Si", 0.625, 0.625, 0.1307], ["Si", 0.875, 0.875, 0.1307], ["Si", 0.0045, 0.9979, 0.0866], ["Si", 0.2547, 0.2433, 0.0885], ["Si", 0.9975, 0.5002, 0.0863], ["Si", 0.2528, 0.7482, 0.0867], ["Si", 0.507, 0.9958, 0.0852], ["Si", 0.7525, 0.2483, 0.0858], ["Si", 0.5, 0.4989, 0.0879], ["Si", 0.7521, 0.7478, 0.0876], ["Si", 0.1273, 0.3688, 0.0474], ["Si", 0.3786, 0.1192, 0.0432], ["Si", 0.1335, 0.874, 0.0426], ["Si", 0.3765, 0.6223, 0.0436], ["Si", 0.6238, 0.3744, 0.0441], ["Si", 0.8864, 0.1287, 0.0444], ["Si", 0.6353, 0.8699, 0.0416], ["Si", 0.8697, 0.6226, 0.0419], ["Si", 0.0325, 0.2275, 0.0021], ["Si", 0.2457, 0.0108, 0.9972], ["Si", 0.9796, 0.7734, 0.0041], ["Si", 0.2665, 0.4736, 0.0047], ["Si", 0.4748, 0.2725, 0.0032], ["Si", 0.7542, 0.9288, 0.9801], ["Si", 0.5205, 0.7282, 0.0015], ["Si", 0.7196, 0.5164, 0.9989], ["O", 0.0214, 0.7081, 0.96], ["O", 0.1863, 0.5123, 0.9626], ["O", 0.807, 0.4067, 0.6964], ["O", 0.0746, 0.2216, 0.8641], ["O", 0.4601, 0.3039, 0.5734], ["O", 0.1995, 0.1918, 0.5711], ["O", 0.0401, 0.7558, 0.8753], ["Ga", 0.7219, 0.7902, 0.6348], ["Ga", 0.2197, 0.5079, 0.8234], ["O", 0.3867, 0.1924, 0.6548], ["Ga", 0.6358, 0.8675, 0.8878], ["O", 0.5183, 0.2278, 0.9535], ["Ga", 0.1701, 0.0949, 0.5156], ["O", 0.4724, 0.2414, 0.8432], ["O", 0.2551, 0.694, 0.5699], ["O", 0.031, 0.0266, 0.4912], ["Ga", 0.6277, 0.6019, 0.5155], ["O", 0.9508, 0.4854, 0.4818], ["O", 0.7602, 0.4395, 0.9553], ["Ta", 0.7199, 0.752, 0.7787], ["Ta", 0.9994, 0.3136, 0.8137], ["Ga", 0.2357, 0.492, 0.704], ["Ta", 0.9222, 0.8938, 0.5702], ["Ta", 0.436, 0.2348, 0.7091], ["O", 0.2547, 0.7158, 0.9166], ["O", 0.6985, 0.6382, 0.6546], ["O", 0.8324, 0.8536, 0.6769], ["O", 0.5317, 0.5691, 0.5668], ["O", 0.283, 0.77, 0.479], ["O", 0.5221, 0.579, 0.7247], ["O", 0.2503, 0.5037, 0.6443], ["O", 0.3684, 0.1186, 0.7489], ["O", 0.9984, 0.7252, 0.7219], ["O", 0.2204, 0.2124, 0.4805], ["Ga", 0.4658, 0.9325, 0.6388], ["Ta", 0.5938, 0.4008, 0.587], ["Ga", 0.3601, 0.1839, 0.5958], ["Ta", 0.4518, 0.3055, 0.8972], ["Ga", 0.8785, 0.711, 0.8615], ["O", 0.7881, 0.0738, 0.8422], ["O", 0.1597, 0.3639, 0.8007], ["O", 0.727, 0.7088, 0.4885], ["O", 0.9458, 0.2917, 0.5468], ["O", 0.4427, 0.4703, 0.8926], ["O", 0.6251, 0.1259, 0.4445], ["Ga", 0.4227, 0.9463, 0.5351], ["Ta", 0.4604, 0.9657, 0.7512], ["O", 0.4306, 0.0275, 0.5909], ["Ga", 0.745, 0.2659, 0.7287], ["O", 0.8923, 0.579, 0.8971], ["O", 0.6129, 0.8505, 0.7376], ["O", 0.376, 0.5716, 0.8164], ["O", 0.3316, 0.3639, 0.7206], ["Ga", 0.5044, 0.6113, 0.8572], ["Ta", 0.985, 0.5945, 0.76], ["Ga", 0.3662, 0.8455, 0.9177], ["O", 0.9869, 0.5933, 0.6372], ["O", 0.0689, 0.0161, 0.9091], ["O", 0.7486, 0.0777, 0.9705], ["O", 0.4971, 0.7685, 0.8823], ["O", 0.3729, 0.3759, 0.9881], ["O", 0.0021, 0.8732, 0.6204], ["O", 0.1229, 0.4783, 0.5695], ["O", 0.1396, 0.5078, 0.8743], ["Ta", 0.1284, 0.1816, 0.9168], ["O", 0.8089, 0.9261, 0.763], ["Ga", 0.6539, 0.1384, 0.9295], ["O", 0.8839, 0.0605, 0.5781], ["O", 0.373, 0.373, 0.4487], ["O", 0.6603, 0.5353, 0.866], ["Ta", 0.1165, 0.9094, 0.8652], ["O", 0.7817, 0.8025, 0.5809], ["Ga", 0.0883, 0.3196, 0.5774], ["O", 0.1262, 0.6138, 0.7897], ["Ta", 0.7276, 0.9729, 0.7064], ["Ta", 0.1528, 0.5992, 0.6101], ["Ga", 0.9568, 0.4364, 0.667], ["O", 0.7228, 0.8522, 0.9373], ["O", 0.8949, 0.8943, 0.993], ["O", 0.807, 0.125, 0.7044], ["O", 0.4296, 0.7602, 0.6344], ["O", 0.1431, 0.1261, 0.9854], ["O", 0.6568, 0.2739, 0.8908], ["Ta", 0.7772, 0.4457, 0.894], ["Ta", 0.6497, 0.5198, 0.6938], ["O", 0.2897, 0.248, 0.9113], ["O", 0.7183, 0.4671, 0.5414], ["O", 0.5779, 0.6835, 0.8015], ["O", 0.9857, 0.3062, 0.6291], ["O", 0.9203, 0.4389, 0.7809], ["O", 0.3839, 0.8263, 0.7715], ["Ga", 0.8486, 0.3902, 0.5114], ["O", 0.0404, 0.9602, 0.816], ["O", 0.9547, 0.1813, 0.7798], ["O", 0.0283, 0.7967, 0.5364], ["O", 0.2834, 0.9137, 0.8657], ["O", 0.5015, 0.8062, 0.5458], ["O", 0.588, 0.0345, 0.8886], ["O", 0.8703, 0.8782, 0.4575], ["O", 0.7572, 0.6263, 0.7394], ["O", 0.2912, 0.9781, 0.9493], ["Ga", 0.3146, 0.7612, 0.6808], ["O", 0.8787, 0.3501, 0.8593], ["O", 0.1203, 0.623, 0.4492], ["O", 0.7719, 0.2769, 0.4802], ["O", 0.5724, 0.0735, 0.7129], ["O", 0.5654, 0.4474, 0.6434], ["O", 0.4611, 0.8116, 0.9652], ["O", 0.0655, 0.4777, 0.7117], ["Ga", 0.4221, 0.6583, 0.7664], ["O", 0.2973, 0.6422, 0.7225], ["Ta", 0.6342, 0.1467, 0.8307], ["Ga", 0.9944, 0.7675, 0.6668], ["Ga", 0.4278, 0.6963, 0.5794], ["O", 0.5212, 0.5423, 0.4774], ["O", 0.2483, 0.9571, 0.5377], ["Ga", 0.8957, 0.0326, 0.7991], ["O", 0.1675, 0.7421, 0.6534], ["O", 0.7131, 0.2816, 0.6009], ["O", 0.6163, 0.6188, 0.9843], ["O", 0.7466, 0.8091, 0.8463], ["O", 0.6316, 0.9278, 0.6503], ["O", 0.015, 0.2743, 0.9508], ["O", 0.381, 0.9179, 0.6914], ["O", 0.553, 0.0191, 0.8012], ["Ga", 0.8634, 0.2201, 0.5928], ["Ga", 0.1903, 0.7984, 0.5252], ["O", 0.6956, 0.2369, 0.785], ["Ta", 0.1219, 0.6184, 0.9202], ["O", 0.8843, 0.6864, 0.8025], ["O", 0.5891, 0.3288, 0.7142], ["O", 0.4547, 0.0142, 0.4849]]}, "structure_after_r2scan": {"lattice_angstrom": [[10.88, 0.0, 0.0], [0.0, 10.88, 0.0], [0.0, 0.0, 31.225]], "sites_fractional": [["Si", 0.9795, 0.9761, 0.4465], ["Si", 0.2653, 0.2675, 0.4334], ["Si", 0.0164, 0.5274, 0.4341], ["Si", 0.2302, 0.7229, 0.4326], ["Si", 0.516, 0.0264, 0.4358], ["Si", 0.7272, 0.2281, 0.4332], ["Si", 0.4716, 0.4699, 0.4336], ["Si", 0.7702, 0.772, 0.4395], ["Si", 0.1208, 0.3771, 0.393], ["Si", 0.3733, 0.1256, 0.3912], ["Si", 0.1224, 0.8776, 0.3965], ["Si", 0.3738, 0.6187, 0.3909], ["Si", 0.6226, 0.3731, 0.3913], ["Si", 0.8809, 0.1206, 0.3969], ["Si", 0.6228, 0.8742, 0.3963], ["Si", 0.8726, 0.6326, 0.3926], ["Si", 0.9992, 0.2473, 0.3501], ["Si", 0.2469, 0.9986, 0.3496], ["Si", 1.0, 0.7543, 0.349], ["Si", 0.2468, 0.4975, 0.3475], ["Si", 0.499, 0.2493, 0.3472], ["Si", 0.7514, 0.9979, 0.3507], ["Si", 0.5011, 0.7495, 0.3499], ["Si", 0.7496, 0.5017, 0.3493], ["Si", 0.125, 0.125, 0.3049], ["Si", 0.375, 0.375, 0.3049], ["Si", 0.125, 0.625, 0.3049], ["Si", 0.375, 0.875, 0.3049], ["Si", 0.625, 0.125, 0.3049], ["Si", 0.875, 0.375, 0.3049], ["Si", 0.625, 0.625, 0.3049], ["Si", 0.875, 0.875, 0.3049], ["Si", 0.0, 0.0, 0.2613], ["Si", 0.25, 0.25, 0.2613], ["Si", 0.0, 0.5, 0.2613], ["Si", 0.25, 0.75, 0.2613], ["Si", 0.5, 0.0, 0.2613], ["Si", 0.75, 0.25, 0.2613], ["Si", 0.5, 0.5, 0.2613], ["Si", 0.75, 0.75, 0.2613], ["Si", 0.125, 0.375, 0.2178], ["Si", 0.375, 0.125, 0.2178], ["Si", 0.125, 0.875, 0.2178], ["Si", 0.375, 0.625, 0.2178], ["Si", 0.625, 0.375, 0.2178], ["Si", 0.875, 0.125, 0.2178], ["Si", 0.625, 0.875, 0.2178], ["Si", 0.875, 0.625, 0.2178], ["Si", 0.0, 0.25, 0.1742], ["Si", 0.25, 0.0, 0.1742], ["Si", 0.0, 0.75, 0.1742], ["Si", 0.25, 0.5, 0.1742], ["Si", 0.5, 0.25, 0.1742], ["Si", 0.75, 0.0, 0.1742], ["Si", 0.5, 0.75, 0.1742], ["Si", 0.75, 0.5, 0.1742], ["Si", 0.125, 0.125, 0.1307], ["Si", 0.375, 0.375, 0.1307], ["Si", 0.125, 0.625, 0.1307], ["Si", 0.375, 0.875, 0.1307], ["Si", 0.625, 0.125, 0.1307], ["Si", 0.875, 0.375, 0.1307], ["Si", 0.625, 0.625, 0.1307], ["Si", 0.875, 0.875, 0.1307], ["Si", 0.9995, 0.0038, 0.0869], ["Si", 0.2529, 0.2454, 0.0879], ["Si", 0.9969, 0.5008, 0.086], ["Si", 0.2499, 0.7498, 0.0863], ["Si", 0.5067, 0.9968, 0.0842], ["Si", 0.7557, 0.2476, 0.086], ["Si", 0.498, 0.4998, 0.0869], ["Si", 0.7497, 0.7506, 0.0863], ["Si", 0.1241, 0.3691, 0.0459], ["Si", 0.3745, 0.1186, 0.0417], ["Si", 0.1244, 0.875, 0.043], ["Si", 0.3718, 0.6236, 0.0423], ["Si", 0.6237, 0.3721, 0.0434], ["Si", 0.8657, 0.1124, 0.0418], ["Si", 0.6348, 0.874, 0.0386], ["Si", 0.8663, 0.6216, 0.041], ["Si", 0.0195, 0.2218, 0.0058], ["Si", 0.2342, 0.0108, 0.9973], ["Si", 0.9748, 0.7715, 0.0025], ["Si", 0.264, 0.4733, 0.0032], ["Si", 0.4723, 0.2733, 0.0019], ["Si", 0.7517, 0.9324, 0.9756], ["Si", 0.5161, 0.7312, 0.0009], ["Si", 0.7129, 0.5187, 0.9976], ["O", 0.0262, 0.6997, 0.9601], ["O", 0.1922, 0.5074, 0.9579], ["O", 0.8028, 0.4378, 0.6928], ["O", 0.0626, 0.2495, 0.8659], ["O", 0.4626, 0.3332, 0.5697], ["O", 0.2001, 0.2181, 0.5682], ["O", 0.0299, 0.7731, 0.8768], ["Ga", 0.7359, 0.8222, 0.6289], ["Ga", 0.2116, 0.5306, 0.8201], ["O", 0.3776, 0.2411, 0.6516], ["Ga", 0.6238, 0.8798, 0.8846], ["O", 0.5128, 0.233, 0.9506], ["Ga", 0.1644, 0.1037, 0.5172], ["O", 0.4571, 0.2507, 0.8419], ["O", 0.2839, 0.702, 0.5672], ["O", 0.0251, 0.0049, 0.5004], ["Ga", 0.6386, 0.5958, 0.5092], ["O", 0.9533, 0.4894, 0.4789], ["O", 0.7498, 0.4494, 0.9515], ["Ta", 0.714, 0.7814, 0.776], ["Ta", 0.997, 0.3391, 0.8141], ["Ga", 0.226, 0.5234, 0.6973], ["Ta", 0.9447, 0.919, 0.5657], ["Ta", 0.428, 0.273, 0.7061], ["O", 0.256, 0.7126, 0.9105], ["O", 0.7023, 0.6724, 0.6505], ["O", 0.8384, 0.8849, 0.673], ["O", 0.5535, 0.5938, 0.5628], ["O", 0.2887, 0.7755, 0.4772], ["O", 0.521, 0.6068, 0.7205], ["O", 0.2274, 0.5297, 0.638], ["O", 0.3649, 0.1463, 0.742], ["O", 0.0006, 0.7508, 0.7178], ["O", 0.1993, 0.206, 0.4752], ["Ga", 0.4757, 0.9392, 0.6284], ["Ta", 0.6027, 0.4191, 0.5838], ["Ga", 0.3588, 0.2192, 0.5938], ["Ta", 0.4371, 0.3132, 0.8961], ["Ga", 0.8705, 0.7347, 0.8592], ["O", 0.7791, 0.0958, 0.8378], ["O", 0.1584, 0.383, 0.7991], ["O", 0.7195, 0.7171, 0.4846], ["O", 0.9514, 0.2992, 0.5441], ["O", 0.4216, 0.4785, 0.8894], ["O", 0.6258, 0.1237, 0.445], ["Ga", 0.4284, 0.9774, 0.5373], ["Ta", 0.4573, 0.9937, 0.7428], ["O", 0.4312, 0.0682, 0.5892], ["Ga", 0.7369, 0.2951, 0.7258], ["O", 0.8636, 0.6001, 0.8926], ["O", 0.6139, 0.8787, 0.7324], ["O", 0.3675, 0.5954, 0.8124], ["O", 0.3237, 0.4004, 0.7181], ["Ga", 0.4866, 0.6207, 0.8563], ["Ta", 0.9794, 0.6232, 0.7572], ["Ga", 0.3582, 0.8488, 0.9172], ["O", 0.9801, 0.6286, 0.6328], ["O", 0.0577, 0.0338, 0.9061], ["O", 0.7486, 0.0787, 0.9612], ["O", 0.4866, 0.7793, 0.8786], ["O", 0.3729, 0.3785, 0.9861], ["O", 0.0091, 0.9156, 0.619], ["O", 0.1145, 0.5052, 0.5635], ["O", 0.1143, 0.5227, 0.8683], ["Ta", 0.1124, 0.1965, 0.9183], ["O", 0.8062, 0.9565, 0.7591], ["Ga", 0.647, 0.1473, 0.9248], ["O", 0.8877, 0.0791, 0.5766], ["O", 0.3698, 0.3668, 0.449], ["O", 0.6377, 0.5424, 0.8601], ["Ta", 0.1086, 0.9235, 0.8639], ["O", 0.8047, 0.8286, 0.576], ["Ga", 0.0879, 0.3467, 0.5745], ["O", 0.1218, 0.6398, 0.7865], ["Ta", 0.7285, 0.0019, 0.7019], ["Ta", 0.1427, 0.6349, 0.6007], ["Ga", 0.9529, 0.4712, 0.6626], ["O", 0.7129, 0.8546, 0.9325], ["O", 0.8922, 0.8844, 0.9839], ["O", 0.804, 0.1571, 0.7012], ["O", 0.44, 0.7626, 0.6383], ["O", 0.1332, 0.1265, 0.9848], ["O", 0.644, 0.2861, 0.8867], ["Ta", 0.7585, 0.4624, 0.8905], ["Ta", 0.6521, 0.555, 0.6897], ["O", 0.2785, 0.2516, 0.9115], ["O", 0.7283, 0.4706, 0.5379], ["O", 0.5711, 0.7119, 0.7958], ["O", 0.9834, 0.3389, 0.6255], ["O", 0.9228, 0.4664, 0.7795], ["O", 0.382, 0.8522, 0.7627], ["Ga", 0.8542, 0.3896, 0.5068], ["O", 0.0343, 0.9757, 0.8142], ["O", 0.9552, 0.2062, 0.7805], ["O", 0.062, 0.7767, 0.5526], ["O", 0.2747, 0.9213, 0.8649], ["O", 0.5082, 0.8596, 0.5682], ["O", 0.5788, 0.0465, 0.8829], ["O", 0.8724, 0.8745, 0.4572], ["O", 0.7582, 0.6546, 0.7365], ["O", 0.2761, 0.9712, 0.9494], ["Ga", 0.3142, 0.7882, 0.6778], ["O", 0.8644, 0.3716, 0.8561], ["O", 0.1245, 0.625, 0.4483], ["O", 0.7697, 0.2754, 0.4795], ["O", 0.5725, 0.0985, 0.7068], ["O", 0.5747, 0.4764, 0.6389], ["O", 0.4564, 0.8094, 0.9628], ["O", 0.0578, 0.5056, 0.7082], ["Ga", 0.4185, 0.6833, 0.7624], ["O", 0.2914, 0.6675, 0.7186], ["Ta", 0.6243, 0.1673, 0.8272], ["Ga", 0.0013, 0.7975, 0.6629], ["Ga", 0.4474, 0.7077, 0.5828], ["O", 0.5233, 0.5278, 0.4772], ["O", 0.2527, 0.9698, 0.5375], ["Ga", 0.8942, 0.0562, 0.7972], ["O", 0.1711, 0.7707, 0.6471], ["O", 0.7151, 0.2964, 0.5996], ["O", 0.6108, 0.6215, 0.983], ["O", 0.7368, 0.8301, 0.8419], ["O", 0.6387, 0.954, 0.6446], ["O", 0.9999, 0.2786, 0.9546], ["O", 0.3846, 0.9461, 0.6828], ["O", 0.5454, 0.0445, 0.7946], ["Ga", 0.8673, 0.2376, 0.5919], ["Ga", 0.2079, 0.806, 0.5252], ["O", 0.6842, 0.2619, 0.7817], ["Ta", 0.1231, 0.6191, 0.9189], ["O", 0.8812, 0.7176, 0.7994], ["O", 0.5839, 0.3601, 0.7109], ["O", 0.4573, 0.0018, 0.4827]]}, "definitions": "The barrier for holes is the channel's valence edge less the insulator's, and that for electrons is the insulator's conduction edge less the channel's. By our own rule, the glass's valence edge passes over one filled level for every 20 anions, which in oxides usually puts it 0.2 to 0.7 eV under the highest, and with nitrogen can put it further. Its conduction edge passes over up to as many empty levels that are spread over fewer than ten atoms.", "run_times": ["r²SCAN and HSE06 on the channel's crystal in our DFT code (8 atoms): 26 s on 16 vCPUs (Intel Xeon).", "melt, quench and vibrations of the glass with PET-MAD, 6 runs (110 atoms): 1,133 to 1,298 s each on 4 vCPUs (Intel Xeon).", "r²SCAN relaxation of the glass in our DFT code, 6 runs (110 atoms): 248 to 396 s each on 16 vCPUs (AMD EPYC, Intel Xeon).", "levels of the glass in our DFT code, once with HSE06 and twice with dielectric-dependent PBE0, 6 runs (110 atoms): 344 to 570 s each on 16 vCPUs (AMD EPYC).", "melt and quench of the insulator on the channel with PET-MAD, 10 runs (220 atoms): 1,293 to 3,387 s each on 16 vCPUs (AMD EPYC).", "r²SCAN relaxation of the stack in our DFT code, 10 runs (220 atoms): 102 to 489 s each on 16 vCPUs (AMD EPYC, Intel Xeon)."]}